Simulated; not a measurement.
{"formula": "CuGaSnS4", "space_group": "I-4", "property": "electronic permittivity and Born charges", "method": {"name": "HSE06 perturbation theory, with the ions held, on the structure from r²SCAN", "program": "dft", "known_error": "In our tests of HSE06 on 19 crystals without moments, the electronic permittivity was typically 2% from the measured one, and at worst 35% too low."}, "notes": ["The indices and the reflectance, at normal incidence, hold well below the gap and above the vibrations, and the polarisability is by Clausius and Mossotti's relation. A single permittivity is a mean over directions, and the single index and the reflectance follow from the mean electronic permittivity. The principal indices are listed lowest first, and the birefringence is their spread.", "Tensors have x along a and y in the plane of a and b, and a Born tensor is that of the atom at its site's listed position, with a row for each direction of the field.", "The structure's stability wasn't tested in HSE06.", "The values leave out spin–orbit coupling.", "The remaining notes are on the crystal's structure and ground state.", "r²SCAN puts Cu's and Ag's filled d levels too high, so such a compound's gap is typically 0.6 to 1.1 eV too narrow, and can close."], "caution": "Some of these results are doubtful; see the notes after them.", "values": {"electronic_permittivity": 6.23, "refractive_index": 2.5, "principal_refractive_indices": [2.474, 2.507, 2.507], "birefringence": 0.033, "reflectance_below_the_gap": 0.183, "electronic_polarisability_Å3_per_formula_unit": 23.4, "electronic_permittivity_tensor": [[6.28, 0, 0], [0, 6.28, 0], [0, 0, 6.12]], "born_charges_e": [{"site": "Cu", "mean": 0.73, "tensor": [[0.76, -0.03, 0], [0.03, 0.76, 0], [0, 0, 0.65]]}, {"site": "Ga", "mean": 2.72, "tensor": [[2.42, 0.54, 0], [-0.54, 2.42, 0], [0, 0, 3.33]]}, {"site": "Sn", "mean": 3.21, "tensor": [[3.28, -0.55, 0], [0.55, 3.28, 0], [0, 0, 3.07]]}, {"site": "S", "mean": -1.66, "tensor": [[-1.34, -0.12, 0.04], [-0.14, -1.89, -0.77], [0.25, -0.66, -1.76]]}]}, "structure": {"cell": {"a": 5.425, "c": 10.465}, "sites": [["Cu", "2a", 0, 0, 0], ["Ga", "2c", 0, 0.5, 0.25], ["Sn", "2b", 0, 0, 0.5], ["S", "8g", 0.2387, 0.2416, 0.8676]], "relaxed_in": "r²SCAN", "starting_structure": "a calculated one, made by putting other elements into a structure from the Materials Project or the Crystallography Open Database and relaxing it with the learned potential PET-OMat"}, "ground_state": {"method": "r²SCAN", "program": "dft", "energy_above_hull_meV_per_atom": 32, "magnetic_order": "none"}, "notes_on_the_results": {"notes": ["Where the gap without exact exchange is narrow or closed, as it is here, HSE06's electronic permittivity can be far off."]}, "run_times": {"this_property": ["HSE06 single point (7 atoms, 4×4×4 k-mesh): 14 s on 16 vCPUs (AMD EPYC).", "HSE06 DFPT permittivity and Born charges with their ground state (7 atoms, 4×4×4 k-mesh, further k-points of its own for the field's response): 1.9 min on 16 vCPUs (AMD EPYC).", "Together these used 34 vCPU-minutes."]}}